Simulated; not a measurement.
{"material": "amorphous Ge₂₃Sb₁₁Ag₁₀Te₅₆", "nominal_atomic_percent": {"Ag": 10.0, "Ge": 23.0, "Sb": 11.0, "Te": 56.0}, "how_its_cells_were_made": "The learned potential PET-MAD-S 1.6 cooled 6 melts of about 100 atoms (starting temperature 1000 to 1200 K) at 7.9 to 9.2 K/ps, under 1 GPa and with its pressure corrected to DFT's, to 45% of their starting temperature, and then to 300 K in a few ps. VASP, in r²SCAN+rVV10 without spin, then relaxed each glass's atoms and volume at 0 K. The melts were cooled under a load, which was chosen to bring six trial glasses near their measured densities. So fast a quench leaves more disorder than a real glass has, and the composition may really crystallise or unmix.", "cell": "Number 2 of 6. One cell's values scatter about the glass's.", "atoms_in_the_cell": {"Ag": 10, "Ge": 23, "Sb": 12, "Te": 57}, "structure": {"method": "A learned potential's quench, last relaxed in r²SCAN+rVV10 by our DFT code.", "cubic_cell_side_angstrom": 14.745, "positions_angstrom": {"Ag": [[9.36, 0.64, 7.89], [10.12, 12.23, 3.79], [11.5, 10.62, 12.03], [0.46, 4.96, 13.61], [5.47, 7.22, 14.52], [10.26, 1.98, 14.24], [9.39, 9.29, 6.12], [4.56, 11.57, 1.41], [11.71, 3.74, 12.3], [4.49, 8.65, 10.3]], "Ge": [[6.7, 12.01, 12.68], [12.0, 14.46, 7.62], [3.34, 0.3, 3.58], [5.59, 13.77, 9.24], [1.09, 3.69, 4.56], [4.74, 4.91, 0.73], [6.77, 8.18, 2.71], [8.42, 11.74, 10.72], [11.96, 12.85, 0.15], [2.23, 1.58, 7.27], [9.49, 5.24, 0.29], [6.89, 2.64, 8.91], [8.1, 4.89, 11.86], [13.34, 9.11, 0.2], [0.26, 0.61, 5.61], [2.62, 11.67, 12.13], [14.35, 13.37, 14.19], [8.35, 6.86, 6.04], [9.2, 8.63, 8.78], [1.29, 3.07, 10.87], [14.65, 11.64, 8.4], [0.07, 7.26, 1.16], [12.59, 6.32, 5.22]], "Sb": [[7.55, 14.41, 1.08], [9.14, 4.64, 3.18], [3.23, 13.89, 10.53], [14.33, 11.94, 3.22], [0.47, 7.05, 9.07], [3.68, 4.99, 11.27], [6.24, 12.07, 5.39], [12.19, 14.71, 11.3], [13.08, 3.32, 8.36], [1.06, 8.75, 11.34], [8.74, 4.54, 9.3], [3.42, 10.15, 8.11]], "Te": [[4.76, 0.99, 1.43], [7.42, 2.04, 6.38], [2.29, 12.9, 7.94], [10.76, 2.39, 2.33], [5.98, 3.2, 2.5], [3.31, 6.77, 8.66], [10.31, 6.14, 12.56], [9.81, 12.85, 6.79], [5.41, 14.34, 12.84], [14.51, 1.09, 9.57], [2.32, 6.07, 4.09], [13.03, 1.6, 13.48], [4.61, 9.57, 5.69], [9.04, 9.3, 11.45], [13.22, 8.33, 12.39], [12.11, 8.66, 6.66], [5.28, 14.72, 6.84], [7.83, 3.27, 13.87], [4.19, 3.12, 13.49], [2.19, 4.76, 1.63], [10.56, 2.3, 9.88], [6.32, 6.24, 4.39], [13.76, 12.36, 11.77], [8.19, 7.7, 0.54], [0.82, 0.35, 2.93], [4.79, 10.15, 12.55], [13.8, 12.97, 6.18], [10.81, 11.9, 9.27], [11.0, 10.41, 0.19], [4.38, 2.75, 9.33], [0.99, 4.06, 7.25], [7.02, 6.9, 8.4], [12.57, 1.74, 5.77], [0.48, 10.98, 0.52], [6.56, 11.36, 8.86], [14.03, 4.84, 10.91], [13.24, 3.61, 2.52], [12.94, 5.45, 0.44], [11.36, 7.02, 8.91], [8.06, 14.23, 3.8], [7.58, 0.4, 10.31], [4.41, 8.81, 1.82], [10.04, 13.98, 13.44], [3.24, 13.25, 14.3], [0.86, 9.41, 7.14], [10.75, 6.91, 3.33], [1.23, 2.26, 13.48], [12.33, 10.01, 3.77], [9.49, 4.32, 6.09], [6.07, 6.57, 11.9], [3.54, 2.53, 5.07], [7.29, 11.66, 0.53], [3.74, 12.44, 4.04], [8.09, 10.22, 3.88], [14.5, 7.88, 3.82], [2.3, 7.01, 13.16], [12.14, 13.74, 2.67]]}}, "density": {"method": "The volume that VASP's r²SCAN+rVV10 gave after the learned potential's quench.", "known_error": "It was about 4% under the measured density in 32 chalcogenide glasses and films.", "g_per_cm3": 5.95}, "thermal_conductivity": {"method": "Calculated by the harmonic theory of Allen and Feldman, in r²SCAN+rVV10 without spin, by our plane-wave PAW DFT code. That relaxed the cell's atoms again at its volume, to 0.003 eV/Å, and found its force constants by perturbation theory, at 420 eV and Γ. They were interpolated to 4×4×4 wavevectors. The long-ranged forces of the Born charges are left out in this cell, where the filled and empty levels at that k-point, which may be a defect's, lie within 0.5 eV, and the levels there are smeared by 0.05 eV. A mode's diffusivity sums its couplings to the others by the heat flux, and we gave that sum's delta function a Gaussian's standard deviation of 0.29 meV, which is four spacings of the lower half of the modes. The modes have Bose–Einstein statistics, and the structure is frozen at every temperature. Anharmonicity, the long free paths of sound waves, any electrons' heat and a film's interfaces are left out.", "known_error": "It usually reads low, and it failed its check on changes. For about 35 chalcogenide glasses and films at room temperature, it gave a median of about 0.75 of the measured value, and 0.6 to 1.15 for eight in ten. Most bulk selenides read about 0.7, as did Ge₂Sb₂Te₅, the best-measured film, while one laboratory's films and two Te-rich glasses mostly read high. It followed the changes among bulk Ge–Ga–Se glasses, but among like tellurides it did worse than assuming none. Other temperatures are unchecked, and many such glasses soften or crystallise below 600 K.", "at_300_k_w_per_m_k": 0.151, "along_x_y_and_z_at_300_k_w_per_m_k": [0.135, 0.153, 0.164], "by_temperature_w_per_m_k": {"100 K": 0.142, "150 K": 0.147, "200 K": 0.149, "250 K": 0.15, "300 K": 0.151, "400 K": 0.151, "500 K": 0.151, "600 K": 0.152}}, "run_times": ["r²SCAN+rVV10 relaxation, perturbation theory and Allen–Feldman sums in our DFT code (102 atoms): 5,022 s on 16 vCPUs (AMD EPYC)."]}